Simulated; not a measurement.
{"material": "amorphous SiO₂/largely crystalline HfO₂ with an oxide layer of Tl, at 10.9×10¹⁴ cations/cm²", "family": "thinner and thicker dipole layers between amorphous silica and largely crystalline hafnia", "design": {"dopant": "Tl", "codopant": null, "share": 50, "cations": 12}, "added_cations_1e14_per_cm2": {"Tl": 10.88}, "method": "Learned potentials made this structure. NEP89 quenched the two films, and PET-MAD relaxed them, and then, with every mass set to 25 u, melted the middle of the stack at 5000 K, held it at 3200 K for 4.5 ps, cooled it to 1400 K in 9 ps and then to 100 K, and relaxed it. r²SCAN at 500 eV (PAW, Γ point, dipole correction) then relaxed it for up to 12 steps, towards 0.12 eV/Å. Atoms tagged 0 stayed where the potentials put them, and those tagged 2 moved as one body. The undoped stacks' and crystalline oxides' values were calculated beforehand in the DFT code, with the same PAW files. A threshold shift is the vacuum step of a blank, which is the same stack with a layer of HfO₂, less this stack's. The blank's layer has as many cations as this one. What HSE06 adds to the blank is taken from a blank with eight. No cell was tested for whether bonds still join the silica to the hafnia.", "check_against_measurements": "At this dose the method failed its check. With La, Al and Y, mean shifts from the blank were 0.37 V off, where predicting no shift gives 0.29, though the three came out in the measured order. From the stack with no layer, which wasn't the check's zero, they were 0.20 V off. The measured values were interpolated or scaled from other doses, and the other elements and quantities are unchecked at this one. No measured shift was compared for Tl.", "limits": "There is no silicon channel, gate metal or fixed charge, and the layer was put at the interface by hand. The potentials have no explicit long-range electrostatics. PET-MAD's energies favour large dipoles more than r²SCAN's do, so it probably exaggerates differences between layers. The slab's free faces can set its gap. The melt's height is fixed by an assumed volume for each oxide, which the added thickness mostly repeats.", "note": "This is one small glass. Its step scatters from glass to glass by 0.6 to 1.2 V, depending on the layer, so only the mean of many is a prediction. A state's shares are as the DFT code divides it among the atoms, and another division would give other shares.", "zero_of_the_shifts": "The blank only adds HfO₂ to HfO₂, which should shift nothing, yet its vacuum step lies 0.41 ± 0.05 V from that of the stack with no layer, for an unknown cause. So the zero of these shifts is unsure by about that much, and those from the blank were mostly more negative than the measured ones.", "threshold_shift_of_all_cells_V": {"mean": -1.462, "standard_error": 0.076, "cells": 119, "mean_from_the_stack_with_no_layer": -1.042}, "r2SCAN": {"vacuum_step_hafnia_less_silica_eV": -0.468, "slab_gap_eV": 2.41, "highest_filled_state_shares": {"Si": 0.01, "O": 0.53, "Hf": 0.03, "Tl": 0.43}, "lowest_empty_state_shares": {"Si": 0.0, "O": 0.22, "Hf": 0.02, "Tl": 0.76}, "threshold_shift_V": -1.384, "largest_force_left_eV_per_angstrom": 0.086, "dopants": {"Tl": {"effective_coordination_number": 2.52, "oxygen_bond_angstrom": 2.505, "share_of_its_oxygens_on_Si": 0.38, "share_of_its_oxygens_on_Hf": 0.62}}, "Si_O_Si_bridges": 46, "oxygens_on_one_Si": 4, "O_O_bonds": 0}, "structure_from_the_learned_potentials": {"cell_angstrom": [10.5, 10.5, 30.0], "elements": "Si O O O O O O Si O Si O O Si O Si Si O O O O O O O Si O Si Si Si O Si O O Si O Si O O O Si Si O O O O O O Si Si O O O O O O Si Si O O O O O Si Si O O O O Si O Si O Si Hf O O Hf O O Hf Hf Hf O O Hf O O Hf O O O O O O Hf Hf O O Hf O O O O O O O O Hf O O Hf O O Hf Hf O O Hf O O O O O O Hf O Hf O O O Hf O O O Hf Hf Hf Hf O O O O O Hf Hf Tl Tl Tl Tl Tl Tl O Tl Tl O Tl Tl Tl O O O Tl O", "tags": "111010101010111010011001010101100011111010010110000111001101001101000001211112221112221121212212111211121112221221221211222121111212212121212222111111111111111111", "positions_angstrom": [[7.022, 3.467, 11.237], [2.564, 9.889, 11.346], [10.006, 5.875, 13.059], [4.388, 4.452, 5.933], [2.548, 7.342, 11.431], [7.135, 4.186, 5.866], [1.244, 1.545, 11.905], [8.097, 5.47, 6.241], [8.711, 10.435, 10.584], [2.338, 1.19, 5.677], [6.418, 1.105, 9.68], [5.652, 2.505, 7.31], [5.598, 6.288, 8.884], [6.996, 6.413, 9.703], [9.411, 5.005, 11.886], [0.326, 8.301, 8.302], [8.042, 8.137, 11.553], [5.387, 7.601, 7.91], [7.51, 8.94, 6.844], [6.484, 10.158, 11.964], [4.249, 5.819, 12.632], [2.685, 3.723, 7.645], [7.8, 0.941, 7.434], [1.122, 2.881, 11.003], [9.202, 10.196, 5.288], [7.293, 0.63, 10.969], [0.176, 9.542, 5.62], [4.119, 6.792, 11.381], [9.549, 5.746, 5.54], [2.546, 0.654, 12.358], [9.361, 5.677, 10.386], [5.148, 8.707, 5.648], [6.307, 1.23, 8.082], [0.181, 9.492, 7.234], [1.706, 8.618, 10.887], [7.494, 2.01, 11.801], [9.475, 8.298, 9.214], [4.334, 6.157, 9.878], [8.148, 5.302, 9.373], [5.132, 10.328, 5.905], [5.383, 3.483, 11.086], [1.743, 5.409, 5.705], [5.978, 4.854, 8.146], [2.59, 3.67, 11.189], [0.517, 6.892, 7.512], [3.575, 2.102, 9.41], [3.945, 2.735, 10.888], [0.481, 6.482, 5.938], [0.49, 7.967, 5.152], [2.345, 2.781, 5.219], [3.814, 0.568, 5.359], [5.243, 7.978, 11.447], [1.589, 8.555, 9.275], [10.408, 3.709, 11.632], [2.765, 4.144, 6.075], [6.256, 7.944, 6.58], [7.68, 3.78, 9.792], [6.606, 8.126, 13.755], [8.501, 5.274, 7.816], [3.88, 1.558, 12.011], [6.557, 0.323, 5.242], [7.849, 10.387, 6.173], [6.56, 8.536, 12.221], [0.163, 8.735, 11.475], [1.267, 0.123, 5.047], [1.003, 2.542, 9.408], [5.297, 0.058, 7.53], [2.272, 2.344, 8.39], [1.971, 1.234, 7.26], [5.749, 4.013, 6.756], [7.004, 6.656, 5.961], [9.209, 8.875, 10.701], [9.991, 2.18, 24.517], [6.609, 4.798, 18.88], [9.731, 2.224, 19.21], [0.454, 5.622, 20.834], [4.84, 0.145, 20.367], [3.593, 3.929, 24.944], [2.151, 7.428, 23.422], [4.742, 5.677, 24.51], [3.034, 4.147, 19.52], [9.148, 4.342, 17.617], [7.198, 7.426, 21.351], [9.989, 5.679, 24.526], [5.991, 5.678, 22.925], [6.033, 0.427, 24.892], [0.595, 2.208, 20.815], [1.492, 5.422, 19.115], [8.842, 7.43, 24.953], [2.214, 9.469, 19.192], [8.845, 0.436, 24.952], [1.945, 2.322, 19.234], [8.842, 3.928, 24.948], [4.74, 9.175, 24.516], [8.774, 0.383, 19.344], [0.741, 9.173, 22.941], [1.894, 3.943, 21.307], [8.535, 3.959, 19.46], [9.881, 3.838, 21.074], [0.784, 3.931, 24.89], [7.325, 0.405, 21.267], [4.471, 2.636, 19.849], [7.015, 3.87, 21.24], [3.269, 9.176, 23.128], [6.526, 3.071, 16.12], [5.33, 7.596, 19.706], [5.637, 3.111, 17.854], [8.52, 2.181, 23.128], [0.785, 0.429, 24.89], [7.406, 7.43, 23.419], [1.47, 7.423, 21.247], [3.593, 7.427, 24.943], [9.992, 9.179, 24.528], [6.075, 5.797, 20.642], [8.52, 9.182, 23.141], [3.265, 5.678, 23.127], [0.77, 9.678, 17.604], [0.748, 2.178, 22.935], [4.211, 5.346, 20.525], [2.199, 0.501, 17.207], [0.739, 5.682, 22.939], [3.272, 2.176, 23.134], [6.034, 3.934, 24.891], [6.038, 1.959, 20.858], [3.594, 0.426, 24.947], [6.18, 9.11, 20.68], [2.064, 0.534, 21.26], [9.546, 0.249, 17.428], [10.114, 9.057, 19.276], [7.407, 0.431, 23.424], [9.191, 5.925, 19.93], [8.518, 5.681, 23.138], [6.033, 7.424, 24.886], [0.939, 9.338, 20.814], [7.404, 3.931, 23.419], [3.291, 0.804, 19.077], [4.74, 2.178, 24.523], [7.258, 9.546, 19.023], [5.994, 2.184, 22.94], [7.167, 2.114, 19.14], [0.783, 7.43, 24.9], [5.994, 9.174, 22.934], [2.155, 3.927, 23.418], [2.156, 0.427, 23.42], [5.287, 6.36, 14.694], [0.855, 5.705, 16.765], [7.464, 1.349, 14.768], [3.133, 2.048, 15.535], [10.499, 2.469, 16.798], [2.696, 8.547, 14.704], [7.836, 4.494, 12.234], [2.011, 5.065, 13.514], [3.577, 7.218, 18.235], [0.883, 8.262, 16.333], [5.914, 9.67, 16.989], [8.503, 7.322, 18.135], [9.281, 7.919, 14.187], [2.487, 0.242, 13.895], [4.746, 1.232, 17.68], [3.954, 4.176, 17.708], [7.992, 4.926, 15.645], [10.031, 0.412, 20.95]]}, "structure_after_r2SCAN": {"cell_angstrom": [10.5, 10.5, 30.0], "elements": "Si O O O O O O Si O Si O O Si O Si Si O O O O O O O Si O Si Si Si O Si O O Si O Si O O O Si Si O O O O O O Si Si O O O O O O Si Si O O O O O Si Si O O O O Si O Si O Si Hf O O Hf O O Hf Hf Hf O O Hf O O Hf O O O O O O Hf Hf O O Hf O O O O O O O O Hf O O Hf O O Hf Hf O O Hf O O O O O O Hf O Hf O O O Hf O O O Hf Hf Hf Hf O O O O O Hf Hf Tl Tl Tl Tl Tl Tl O Tl Tl O Tl Tl Tl O O O Tl O", "tags": "111010101010111010011001010101100011111010010110000111001101001101000001211112221112221121212212111211121112221221221211222121111212212121212222111111111111111111", "positions_angstrom": [[7.024, 3.451, 11.227], [2.573, 9.932, 11.298], [10.03, 5.873, 13.023], [4.388, 4.452, 5.933], [2.581, 7.378, 11.431], [7.135, 4.186, 5.866], [1.253, 1.553, 11.932], [8.097, 5.47, 6.241], [8.718, 10.431, 10.594], [2.338, 1.19, 5.677], [6.421, 1.07, 9.678], [5.652, 2.505, 7.31], [5.597, 6.287, 8.888], [6.999, 6.405, 9.697], [9.418, 4.997, 11.866], [0.326, 8.301, 8.302], [8.086, 8.107, 11.531], [5.387, 7.601, 7.91], [7.51, 8.94, 6.844], [6.514, 10.109, 11.984], [4.224, 5.78, 12.621], [2.685, 3.723, 7.645], [7.8, 0.941, 7.434], [1.122, 2.864, 10.999], [9.202, 10.196, 5.288], [7.286, 0.601, 10.982], [0.176, 9.542, 5.62], [4.13, 6.785, 11.394], [9.549, 5.746, 5.54], [2.567, 0.658, 12.361], [9.372, 5.66, 10.364], [5.148, 8.707, 5.648], [6.307, 1.23, 8.082], [0.181, 9.492, 7.234], [1.732, 8.641, 10.875], [7.484, 1.994, 11.791], [9.48, 8.302, 9.206], [4.339, 6.158, 9.884], [8.147, 5.29, 9.372], [5.132, 10.328, 5.905], [5.388, 3.482, 11.063], [1.743, 5.409, 5.705], [5.978, 4.854, 8.146], [2.587, 3.66, 11.149], [0.517, 6.892, 7.512], [3.587, 2.1, 9.383], [3.948, 2.734, 10.864], [0.481, 6.482, 5.938], [0.49, 7.967, 5.152], [2.345, 2.781, 5.219], [3.814, 0.568, 5.359], [5.29, 7.932, 11.484], [1.599, 8.547, 9.262], [10.39, 3.682, 11.608], [2.765, 4.144, 6.075], [6.256, 7.944, 6.58], [7.68, 3.765, 9.778], [6.736, 8.013, 13.748], [8.501, 5.274, 7.816], [3.892, 1.565, 11.984], [6.557, 0.323, 5.242], [7.849, 10.387, 6.173], [6.623, 8.483, 12.238], [0.19, 8.747, 11.46], [1.267, 0.123, 5.047], [1.001, 2.516, 9.402], [5.297, 0.058, 7.53], [2.272, 2.344, 8.39], [1.971, 1.234, 7.26], [5.749, 4.013, 6.756], [7.004, 6.656, 5.961], [9.234, 8.878, 10.698], [10.9, 2.132, 24.435], [7.514, 4.739, 18.794], [10.632, 2.184, 19.136], [1.376, 5.572, 20.754], [5.736, 0.096, 20.301], [4.502, 3.88, 24.861], [3.06, 7.379, 23.34], [5.651, 5.628, 24.428], [3.938, 4.081, 19.422], [10.029, 4.289, 17.512], [8.11, 7.38, 21.26], [10.899, 5.631, 24.443], [6.9, 5.63, 22.843], [6.942, 0.378, 24.809], [1.501, 2.161, 20.734], [2.417, 5.382, 19.028], [9.751, 7.382, 24.87], [3.095, 9.409, 19.103], [9.754, 0.388, 24.869], [2.843, 2.25, 19.132], [9.752, 3.879, 24.865], [5.649, 9.126, 24.433], [9.652, 0.356, 19.3], [1.65, 9.124, 22.858], [2.807, 3.889, 21.214], [9.448, 3.92, 19.386], [10.793, 3.792, 20.999], [1.694, 3.882, 24.808], [8.231, 0.358, 21.187], [5.367, 2.57, 19.772], [7.929, 3.821, 21.153], [4.178, 9.128, 23.046], [7.439, 2.996, 16.064], [6.208, 7.544, 19.649], [6.531, 3.032, 17.794], [9.43, 2.132, 23.046], [1.694, 0.381, 24.808], [8.316, 7.381, 23.336], [2.377, 7.374, 21.16], [4.502, 7.379, 24.86], [10.901, 9.13, 24.445], [6.973, 5.742, 20.57], [9.429, 9.133, 23.059], [4.174, 5.629, 23.044], [1.606, 9.637, 17.523], [1.657, 2.13, 22.852], [5.118, 5.28, 20.421], [3.098, 0.388, 17.086], [1.648, 5.634, 22.856], [4.181, 2.128, 23.051], [6.943, 3.886, 24.808], [6.934, 1.902, 20.783], [4.503, 0.377, 24.864], [7.065, 9.056, 20.604], [2.972, 0.485, 21.171], [10.39, 0.215, 17.356], [10.985, 9.024, 19.218], [8.317, 0.382, 23.341], [10.12, 5.872, 19.837], [9.428, 5.632, 23.055], [6.942, 7.376, 24.804], [1.84, 9.291, 20.733], [8.314, 3.882, 23.336], [4.187, 0.73, 19.003], [5.649, 2.129, 24.44], [8.136, 9.514, 18.952], [6.903, 2.136, 22.858], [8.06, 2.059, 19.071], [1.693, 7.381, 24.818], [6.903, 9.125, 22.851], [3.064, 3.879, 23.335], [3.066, 0.378, 23.337], [5.608, 6.014, 14.586], [1.672, 5.666, 16.736], [8.456, 1.459, 14.639], [4.011, 1.914, 15.405], [11.391, 2.407, 16.708], [3.491, 8.747, 14.752], [7.84, 4.491, 12.21], [2.046, 4.956, 13.494], [4.464, 7.214, 18.169], [1.65, 8.189, 16.295], [6.929, 9.728, 16.817], [9.374, 7.358, 18.126], [9.42, 7.94, 14.184], [2.554, 0.24, 13.886], [5.639, 1.157, 17.603], [4.846, 4.079, 17.607], [8.622, 5.066, 15.806], [10.937, 0.376, 20.886]]}, "run_times": ["melt and quench of 2 cells with the learned potential PET-MAD, 64 runs (162 atoms): 2,665 to 5,609 s each on 4 vCPUs (AMD EPYC, Intel Xeon).", "r²SCAN relaxation, 119 runs (162 atoms): 107 to 829 s each on 16 vCPUs (AMD EPYC, Intel Xeon).", "HSE06 single point, 4 runs (162 atoms): 426 to 900 s each on 16 vCPUs (AMD EPYC, Intel Xeon)."]}